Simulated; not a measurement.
{"formula": "Mg2SiO4", "space_group": "Pnma", "property": "relaxed structure and ground state", "method": {"name": "rev-vdW-DF2", "program": "VASP 6.6.1", "in_general": "The crystal is relaxed with density functional theory in VASP, a plane-wave PAW code, using rev-vdW-DF2, a nonlocal van der Waals functional, with spin. DFT starts from a learned potential's guess (PET-MAD or PET-OMat) where that lies near the starting structure, and from the starting structure too where the guess goes far. A few collinear magnetic orders are tried wherever a moment survives, and the relaxation keeps the starting symmetry unless such an order lowers it. All this is at 0 K, for perfectly ordered crystals, without zero-point energy, spin–orbit coupling or a Hubbard U. VASP gives the energies, forces and stresses, and our own optimiser moves the atoms and the cell, with the stress corrected for the finite cutoff."}, "values": {"volume_Å3_per_atom": 10.51, "density_g_per_cm3": 3.18, "formation_energy_eV_per_atom": -2.98, "band_gap_eV": 4.76, "least_direct_gap_eV": 4.76, "magnetic_order": "none"}, "structure": {"cell": {"a": 10.239, "b": 6.006, "c": 4.783}, "sites": [["Mg", "4a", 0, 0, 0], ["Mg", "4c", 0.223, 0.25, 0.4912], ["Si", "4c", 0.4061, 0.25, 0.9266], ["O", "4c", 0.0538, 0.25, 0.7224], ["O", "4c", 0.4084, 0.25, 0.2671], ["O", "8d", 0.1632, 0.5322, 0.276]], "relaxed_in": "rev-vdW-DF2", "starting_structure": "a measured one from the Crystallography Open Database", "before_relaxation": {"space_group": "Pnma", "cell": {"a": 10.201, "b": 5.983, "c": 4.755}, "sites": [["Mg", "4a", 0, 0, 0], ["Mg", "4c", 0.2227, 0.25, 0.4915], ["Si", "4c", 0.406, 0.25, 0.9264], ["O", "4c", 0.0531, 0.25, 0.7211], ["O", "4c", 0.4084, 0.25, 0.2653], ["O", "8d", 0.1627, 0.5332, 0.2778]]}}, "measured": ["Measured at an unlisted temperature: a = 10.201 Å, b = 5.983 Å and c = 4.755 Å (Yamazaki and Toraya, Journal of Applied Crystallography, 1999; COD 9014297). The relaxed volume is 1.4% larger. In the measured cell, the relaxed fractional coordinates put every atom within 0.02 Å of its measured place."], "notes_on_the_results": {"notes": ["Relaxed Mg₂SiO₄: space group Pnma, 28 atoms in the primitive cell, 10.51 Å³ per atom, 3.18 g/cm³", "Neighbours: Mg1 has 6 O (2 at 2.08, 2 at 2.09 and 2 at 2.14 Å) [MgO₆ octahedron, angles 75 to 105°]. Mg2 has 6 O at 2.06 to 2.22 Å [MgO₆ octahedron, angles 72 to 110°]. Si has 4 O (1 at 1.63, 2 at 1.65 and 1 at 1.67 Å) [SiO₄ tetrahedron, angles 102 to 116°]. O1 has 1 Si at 1.67 Å and 3 Mg (1 at 2.06 and 2 at 2.08 Å). O2 has 1 Si at 1.63 Å and 3 Mg (2 at 2.09 and 1 at 2.18 Å). O3 has 1 Si at 1.65 Å and 3 Mg (1 at 2.08, 1 at 2.14 and 1 at 2.22 Å). The shortest Mg–Si distance is 2.71 Å, Mg–Mg 3.00 Å and Si–Si 3.63 Å.", "Formation energy: −2.980 eV per atom, from hcp Mg (space group P6_3/mmc), Si (space group Fd-3m) and O₂ molecules.", "Magnetism: no moments survive from a start with parallel spins.", "Band gap (rev-vdW-DF2): 4.76 eV, direct, at Γ."]}, "run_times": {"this_calculation": ["VASP, rev-vdW-DF2 single point, 2 runs (28 atoms): 89 s (16 k-points, spin-polarised, light settings) and 1.9 min (105 k-points) on 32 vCPUs (Intel Xeon).", "The learned potential PET-OMat, finite-difference Hessian to precondition DFT's relaxation (28 atoms): 10 s on 4 vCPUs (AMD EPYC).", "VASP, rev-vdW-DF2 relaxation (28 atoms, 16 k-points, 3 steps): 2.5 min on 32 vCPUs (Intel Xeon).", "VASP, rev-vdW-DF2 single point with band energies (28 atoms, 36 k-points, bands at 76 k-points): 4.5 min on 32 vCPUs (AMD EPYC).", "Together these used 5.5 vCPU-hours."]}}